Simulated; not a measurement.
{"formula": "Cs2Ce2ZrSe6", "space_group": "C2/m", "property": "refractive index and optical absorption", "method": {"name": "r²SCAN+rVV10 by independent particles, moved to HSE06's gap, without excitons, local fields, phonons or spin–orbit coupling", "program": "dft", "known_error": "We have no test on magnets, and in our tests on 54 other crystals with direct gaps over 1.2 eV, it missed the refractive index measured below the gap by 3% on average."}, "notes": ["Spin–orbit coupling, which is left out, splits a partly filled f shell, and may change the gap and this spectrum markedly.", "The onsets share the error of HSE06's gap. We have no test on such magnets, and in our tests on 44 magnetic insulators of 3d metals HSE06 missed the measured gap by 0.7 eV on average.", "Coordinates of k are in the reciprocal axes of the conventional cell.", "The remaining notes are on the crystal's structure and ground state.", "r²SCAN leaves the 4f electron of trivalent Ce at the Fermi level, which can make an insulator a metal. A partly filled 4f shell has several states in r²SCAN, and a calculation can end in one that is up to 0.1 eV per atom above the lowest.", "Beside the open 4f shell of trivalent Ce, Eu or Yb, the gap in r²SCAN+rVV10 usually opens at the 4f levels, and was 4 to 8 times too narrow in our tests on five oxides.", "r²SCAN+rVV10 can choose the wrong magnetic order, or give one to a crystal that really has none."], "caution": "Some of these results are doubtful; see the notes after them.", "structure": {"cell": {"a": 7.322, "b": 12.558, "c": 8.8, "beta": 106.72}, "sites": [["Cs", "4g", 0, 0.1723, 0], ["Ce", "4h", 0, 0.3334, 0.5], ["Zr", "2c", 0, 0, 0.5], ["Se", "4i", 0.2425, 0, 0.316], ["Se", "8j", 0.219, 0.1536, 0.6852]], "relaxed_in": "r²SCAN+rVV10", "starting_structure": "a calculated one from the Alexandria database"}, "values": {"refractive_index_at_long_wavelengths": 2.13, "electronic_permittivity": 4.53, "refractive_index_at_589_nm": 2.21, "refractive_index_at_589_nm_by_polarisation": {"perpendicular to the ab plane": 2.1, "along a": 2.26, "along b": 2.27}, "birefringence_at_long_wavelengths": 0.135, "birefringence_at_589_nm": 0.168, "abbe_number": null, "onset_of_direct_absorption_at_1_per_μm_eV": 2.84, "onset_above_band_gap_eV": 0.32, "onset_of_direct_absorption_at_10_per_μm_eV": 4.63, "direct_absorption_at_589_nm_per_μm": 0, "efficiency_of_an_ideal_solar_cell_0.5_μm_thick_by_direct_absorption_percent": 4.4}, "ground_state": {"method": "r²SCAN+rVV10", "program": "dft", "energy_above_hull_meV_per_atom": 27, "magnetic_order": "antiferromagnetic", "kind_of_order_is_decided_in_this_method": false}, "notes_on_the_results": {"notes": ["Every transition is moved up by 2.12 eV, which makes the least direct gap 2.72 eV, as in HSE06. The band gap in HSE06 is 2.52 eV, and without phonons nothing is absorbed between the two.", "The transition across r²SCAN+rVV10's least direct gap, at the zone-boundary point k = (0, 1, 0), is forbidden or nearly so: its Kane energy 2|p|²/m is under 0.01 eV. The first transition at that point whose mean Kane energy is 1 eV or more lies 1.87 eV higher.", "Some polarisation reaches 1 per μm at 2.79 eV, but from 3.50 to 3.88 eV none does, and only at 4.05 eV do they all. The first polarisation lies at 17° from a and the last nearly perpendicular to the ab plane, 76° apart. In between, the strongest absorption falls back to 0.00 per μm, at 3.69 eV.", "Up to 10 eV, the mean ε₂, smoothed by 0.1 eV, has peaks of 0.30 at 3.0 eV, 8.8 at 5.0 eV, 5.0 at 5.8 eV and 6.8 at 8.9 eV.", "The mean index rises by 0.0740 from 656 to 486 nm, for an Abbe number of 16.4, which doesn't count, since the crystal absorbs at or near those wavelengths.", "Sunlight (AM1.5G) offers 6.0 mA/cm² above the band gap of 2.52 eV, of which a film 500 nm thick on a mirror, with no reflection at its front, absorbs 2.2 by direct transitions. With only the radiative loss of a perfect absorber with that gap, a film's efficiency would be 4.4%. That is as uncertain as the absorption near the edge.", "The shift exceeds the gap that it corrects, so the strength of the absorption near the edge is uncertain. Where that absorption is strong, the index is uncertain too, even at long wavelengths. In a magnet one shift for all transitions is crude, and those within an ion's own shell, which colour many such crystals, are missing. r²SCAN+rVV10 misplaces the f levels of Ce, so the transitions from or to them are unreliable.", "A weaker band lies below the main absorption, and the onset at 1 per μm may be either's.", "The remaining notes are on the crystal's structure and ground state.", "The magnetic order is undecided, since the lowest states are too close to rank with confidence.", "The gap depends on the order: in r²SCAN+rVV10 and on the same k-points, another state, with a net moment of 2.0 μB per formula unit, has a gap that is 0.09 eV narrower."]}, "run_times": {"this_property": ["HSE06 single point with band energies (11 atoms, 3×3×3 k-mesh, bands at 6 k-points, spin-polarised): 8.7 min on 16 vCPUs (Intel Xeon).", "r²SCAN+rVV10 single point with independent-particle optics, 2 runs (11 atoms, 100 k-points, spin-polarised): 2.5 min (1 k-point for the optics, 48 empty bands) and 24 min (96 empty bands, k·p interpolation between the k-points) on 16 vCPUs (Intel Xeon).", "Together these used 9.3 vCPU-hours."]}}